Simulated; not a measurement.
{"formula": "Ca2Rh5B4", "space_group": "Fmmm", "property": "electric field gradients and quadrupole couplings", "method": {"name": "r²SCAN", "program": "dft", "known_error": "In our tests on 74 crystals, 83 quadrupole couplings of various elements lay typically 10% from the measured ones, and within 25% four times in five, though small ones can be far off."}, "notes": ["The gradients are for atoms at rest. Vzz is the tensor's principal value of largest size. A coupling is the size of eQVzz/h, for the isotope's tabulated quadrupole moment Q (Stone, IAEA, INDC(NDS)-0833, 2021). A site's number counts its element's sites in the structure's order."], "caution": "Some of these results are doubtful; see the notes after them.", "values": {"sites": {"Ca": {"Vzz_1e21_V_per_m2": -2.89, "asymmetry": 0.95, "isotope": "43Ca", "quadrupole_coupling_size_MHz": 2.85, "highest_NQR_line_MHz": 0.553}, "Rh1": {"Vzz_1e21_V_per_m2": 5.95, "asymmetry": 0.09}, "Rh2": {"Vzz_1e21_V_per_m2": 3.62, "asymmetry": 0.12}, "Rh3": {"Vzz_1e21_V_per_m2": 8.37, "asymmetry": 0.36}, "B": {"Vzz_1e21_V_per_m2": 0.76, "asymmetry": 0.66, "Vzz_axis": "at 87° to its shortest bond (to Rh)", "isotope": "11B", "quadrupole_coupling_size_MHz": 0.75, "highest_NQR_line_MHz": 0.401}}}, "structure": {"cell": {"a": 5.469, "b": 9.77, "c": 11.207}, "sites": [["Ca", "8i", 0, 0, 0.3574], ["Rh", "4a", 0, 0, 0], ["Rh", "8e", 0.25, 0.25, 0], ["Rh", "8f", 0.25, 0.25, 0.25], ["B", "16m", 0, 0.1613, 0.1304]], "relaxed_in": "r²SCAN", "starting_structure": "a measured one from the Crystallography Open Database"}, "ground_state": {"method": "r²SCAN", "program": "dft", "energy_above_hull_meV_per_atom": 4, "magnetic_order": "none"}, "notes_on_the_results": {"notes": ["By Löwdin's projections, B's p orbital along the axis of Vzz holds 0.79 electrons, and the two across it 0.86 each on average. These counts move charge from anions to cations, so they compare only between sites with like neighbours, and to about 0.03 electron. So small an imbalance says little about the gradient.", "At Ca, Rh1, Rh2 and Rh3, a coarser mesh of k-points may change the gradient by up to a quarter, or by 0.04 × 10²¹ V/m² where it is small.", "Where the asymmetry is near 1, Vzz's sign and axis say little."]}, "run_times": {"this_property": ["r²SCAN single point with electric field gradients, 2 runs (11 atoms): 8 s (9×9×9 k-mesh) and 12 s (1,372 k-points) on 16 vCPUs (Intel Xeon).", "r²SCAN single point (11 atoms, 9×9×9 k-mesh): 9 s on 16 vCPUs (AMD EPYC).", "Together these used 7.7 vCPU-minutes."]}}